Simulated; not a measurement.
{"series": "Capture at the levels of P_Si–v_N in β-Si₃N₄", "what_changes": "the charge", "about": "These values are gathered from the members' own records, and the series may have further members that aren't given here. A pair of members is compared in the methods that have both. The methods disagree on it if two put it in opposite orders, each by more than any stated margin, and it's otherwise too close to tell if one is within that margin. Signs are counted likewise. A percentage is null where the mean size is within the margin. Agreement between methods doesn't show that they're right.", "quantities": [{"quantity": "the level above the valence band, in eV", "methods_and_checks": ["DFT, in supercells of 120 to 224 sites, with the screened hybrid HSE06, r²SCAN with 1/ε∞ of exact exchange (DD-r²SCAN), the middle-range hybrid HISS and plain r²SCAN. Each has its own band edges and its own curves, along the line between the two charges' minima. A small v is a vacancy. HSE06's levels passed their lab check, missing 55 measured ones, mostly in Si, Ge and GaN, by 0.13 eV on average (10% of the gap), while HISS's and r²SCAN's failed it. HSE06's differences within a host missed by 0.14 eV, nearly their own mean size, its only three in oxides were about 0.4 eV too shallow, and no gate oxide or silicon nitride was checked."], "members": [{"member": "(+2/+1)", "note": "It lies on site 2 of N's 2 kinds (3 Si at a mean 1.74 Å in the crystal). +1 is never the stable charge. Its own record has further notes.", "DD-r²SCAN": 2.5, "HISS": 2.56, "r²SCAN": 1.25}, {"member": "(+1/0)", "note": "It lies on site 2 of N's 2 kinds (3 Si at a mean 1.74 Å in the crystal). +1 is never the stable charge.", "HSE06": 1.48, "DD-r²SCAN": 2.14, "HISS": 1.99, "r²SCAN": 1.01}, {"member": "(0/-1)", "note": "It lies on site 2 of N's 2 kinds (3 Si at a mean 1.74 Å in the crystal). -1 is never the stable charge.", "HSE06": 4.28, "DD-r²SCAN": 4.84, "HISS": 4.95, "r²SCAN": 3.55}, {"member": "(-1/-2)", "note": "It lies on site 2 of N's 2 kinds (3 Si at a mean 1.74 Å in the crystal). -1 is never the stable charge. Its own record has further notes.", "HSE06": 4.24, "DD-r²SCAN": 4.86, "HISS": 4.8, "r²SCAN": 3.63}]}, {"quantity": "the mean of the two charges' relaxation energies, in eV", "methods_and_checks": ["DFT, in supercells of 120 to 224 sites, with the screened hybrid HSE06, r²SCAN with 1/ε∞ of exact exchange (DD-r²SCAN), the middle-range hybrid HISS and plain r²SCAN. Each has its own band edges and its own curves, along the line between the two charges' minima. A small v is a vacancy. These missed their lab check: 20 in HSE06, mostly in GaN, were too large by 0.17 eV on average (53% of their mean), as an offset and not a factor, though changes within a host were good to 28%."], "members": [{"member": "(+2/+1)", "note": "It lies on site 2 of N's 2 kinds (3 Si at a mean 1.74 Å in the crystal). +1 is never the stable charge. Its own record has further notes.", "HSE06": 1.46, "DD-r²SCAN": 1.49, "HISS": 1.55, "r²SCAN": 1.36}, {"member": "(+1/0)", "note": "It lies on site 2 of N's 2 kinds (3 Si at a mean 1.74 Å in the crystal). +1 is never the stable charge.", "HSE06": 0.92, "HISS": 1.03, "r²SCAN": 0.88}, {"member": "(0/-1)", "note": "It lies on site 2 of N's 2 kinds (3 Si at a mean 1.74 Å in the crystal). -1 is never the stable charge.", "HSE06": 1.05, "DD-r²SCAN": 1.11, "HISS": 1.12, "r²SCAN": 1.04}, {"member": "(-1/-2)", "note": "It lies on site 2 of N's 2 kinds (3 Si at a mean 1.74 Å in the crystal). -1 is never the stable charge. Its own record has further notes.", "HSE06": 1.36, "DD-r²SCAN": 1.45, "HISS": 1.51, "r²SCAN": 1.32}]}, {"quantity": "the classical barrier to capturing an electron, in eV, where the level is in the gap and the curves give one under 2.5", "methods_and_checks": ["DFT, in supercells of 120 to 224 sites, with the screened hybrid HSE06, r²SCAN with 1/ε∞ of exact exchange (DD-r²SCAN), the middle-range hybrid HISS and plain r²SCAN. Each has its own band edges and its own curves, along the line between the two charges' minima. A small v is a vacancy. These missed their lab check: half of 16 in HSE06 were 0.12 to 2.3 eV where the measured activation energy is under 0.09, so a high one doesn't show that the real capture is slow."], "members": [{"member": "(+2/+1)", "note": "It lies on site 2 of N's 2 kinds (3 Si at a mean 1.74 Å in the crystal). +1 is never the stable charge. Its own record has further notes. HSE06's is over 2.5."}, {"member": "(+1/0)", "note": "It lies on site 2 of N's 2 kinds (3 Si at a mean 1.74 Å in the crystal). +1 is never the stable charge. HSE06's is over 2.5."}, {"member": "(0/-1)", "note": "It lies on site 2 of N's 2 kinds (3 Si at a mean 1.74 Å in the crystal). -1 is never the stable charge. HSE06's, DD-r²SCAN's and r²SCAN's rest on an extended curve.", "HSE06": 0.07, "r²SCAN": 0.06}, {"member": "(-1/-2)", "note": "It lies on site 2 of N's 2 kinds (3 Si at a mean 1.74 Å in the crystal). -1 is never the stable charge. Its own record has further notes.", "HSE06": 0.03, "HISS": 0.05, "r²SCAN": 0.0}]}, {"quantity": "the classical barrier to capturing a hole, in eV, where the level is in the gap and the curves give one under 2.5", "methods_and_checks": ["DFT, in supercells of 120 to 224 sites, with the screened hybrid HSE06, r²SCAN with 1/ε∞ of exact exchange (DD-r²SCAN), the middle-range hybrid HISS and plain r²SCAN. Each has its own band edges and its own curves, along the line between the two charges' minima. A small v is a vacancy. These missed their lab check: half of 16 in HSE06 were 0.12 to 2.3 eV where the measured activation energy is under 0.09, so a high one doesn't show that the real capture is slow."], "members": [{"member": "(+2/+1)", "note": "It lies on site 2 of N's 2 kinds (3 Si at a mean 1.74 Å in the crystal). +1 is never the stable charge. Its own record has further notes.", "HSE06": 0.0, "HISS": 0.07, "r²SCAN": 0.07}, {"member": "(+1/0)", "note": "It lies on site 2 of N's 2 kinds (3 Si at a mean 1.74 Å in the crystal). +1 is never the stable charge. r²SCAN's rests on an extended curve.", "r²SCAN": 0.02}, {"member": "(0/-1)", "note": "It lies on site 2 of N's 2 kinds (3 Si at a mean 1.74 Å in the crystal). -1 is never the stable charge. HSE06's and r²SCAN's rest on an extended curve."}, {"member": "(-1/-2)", "note": "It lies on site 2 of N's 2 kinds (3 Si at a mean 1.74 Å in the crystal). -1 is never the stable charge. Its own record has further notes. HSE06's is not found, as the level stops moving."}]}]}